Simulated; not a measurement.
{"formula": "Sr2Cu", "space_group": "Pnma", "property": "plasma frequency and Fermi velocity", "method": {"name": "r²SCAN+rVV10", "program": "The DFT code and BoltzTraP2 26.3.1", "known_error": "In our tests on 28 metals, its plasma frequencies missed the measured ones by 13% in the median and were mostly too high, most of all in the magnets Fe and FeSn, at 1.7 and 2.6 times the measured."}, "notes": ["BoltzTraP2 interpolated the bands from 567 irreducible k-points. The sums over the Fermi surface are at 300 K, without spin–orbit coupling. The plasma frequency is Drude's, unscreened. All electrons are taken to have one mean free path λ, which isn't calculated. Correlations that make electrons heavier are left out.", "These are the figures of the magnetic order that is given, and can change much with that order."], "values": {"plasma_frequency_eV": 1.81, "rms_fermi_velocity_1e5_m_per_s": 2.91, "resistivity_times_mean_free_path_1e-16_ohm_m2": 48.3, "lowest_plasma_frequency_eV": 1.55, "highest_plasma_frequency_eV": 2.23, "resistivity_times_mean_free_path_along_best_axis_1e-16_ohm_m2": 34.2, "resistivity_times_mean_free_path_along_worst_axis_1e-16_ohm_m2": 63.5}, "structure": {"cell": {"a": 6.851, "b": 4.303, "c": 15.398}, "sites": [["Sr", "4c", 0.148, 0.25, 0.1629], ["Sr", "4c", 0.3415, 0.25, 0.9096], ["Cu", "4c", 0.4184, 0.25, 0.5116]], "relaxed_in": "r²SCAN+rVV10", "starting_structure": "a calculated one from the Alexandria database"}, "ground_state": {"method": "r²SCAN+rVV10", "program": "dft", "energy_above_hull_meV_per_atom": null, "magnetic_order": "antiferromagnetic"}, "notes_on_the_results": {"notes": ["The plasma frequency is 2.23 eV along c, 1.57 along a and 1.55 along b, with a root mean square of 1.81. On their own k-mesh, these sums have 0.56 states per eV and atom at the Fermi level.", "The resistivity times λ is 34.2 × 10⁻¹⁶ Ω m² along c, 58.3 along b and 63.5 along a, with a harmonic mean of 48.3.", "The remaining notes are on the crystal's structure and ground state.", "The spin density's absolute value adds up to 0.72 μB per formula unit, and the moments within atomic spheres, without their signs, to 0.02. Before it's relaxed, this state lies 6.8 meV per atom below the one without spin. Another pattern of the spins is too close in energy to rank, so the pattern is in doubt, and with it the bands near the Fermi level. DFT often gives a metal weak moments that the real one lacks, so this one's may not be real.", "The energy above the hull has no value, since the competing phases weren't searched for spins that no one atom holds, which could lower them too. The crystal's state without spin lies at least 16 meV per atom above the hull, by our list of measured and predicted phases in the same method, and perhaps much more."]}, "run_times": {"this_property": ["r²SCAN+rVV10 single point with band energies, 2 runs (12 atoms, 216 k-points, spin-polarised): 8.7 min (bands at 42 k-points) and 15 min (bands at 96 k-points) on 4 vCPUs (Intel Xeon).", "r²SCAN+rVV10 single point with band energies, 6 runs (12 atoms, 216 k-points, spin-polarised): from 4.4 min (bands at 320 k-points) to 5.0 min (bands at 283 k-points) on 16 vCPUs (Intel Xeon), summing to 28 min.", "BoltzTraP2, band interpolation and Boltzmann transport, 4 runs (12 atoms): from 3 s (16 bands, 228 irreducible k-points) to 6 s (16 bands, 96 irreducible k-points) on 4 vCPUs, summing to 18 s.", "Together these used 9.1 vCPU-hours."]}}